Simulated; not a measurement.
{"formula": "Ba3CaTi2O8", "space_group": "P-3m1", "property": "relaxed structure and formation energy", "method": {"name": "r²SCAN", "program": "dft", "known_error": "On oxides and halides in our tests, it missed measured formation enthalpies by 0.07 eV per atom and volumes by 1% on average. Its competing phases and elements may have used one too. Put on one zero, their energies agreed within 0.13 meV per atom in nine of ten, but about one magnetic run in fifty ended in another state."}, "notes": ["A learned potential took the relaxation's first steps, and DFT finished it. No distortion of lower symmetry was looked for, except any that an order of spins or orbitals brings, so the crystal may be unstable against one.", "The hull is built from a list of measured and predicted phases of these elements, in the same method. Most of those were relaxed by a learned potential and then loosely by DFT, which in a few left the potential's cell as it was.", "In our tests the cohesive energies of 22 transition metals missed by 0.4 eV per atom on average, and a compound carries its elements' errors in proportion.", "A label such as Ba1 counts that element's sites, in the structure's order.", "The formation energy is relative to bcc Ba, fcc Ca, ω-Ti (lower in r²SCAN than its usual form) and O₂ molecules.", "Our list of phases has no other structure of this formula, so none was compared.", "In a wide-gap oxide of Ti, V, Nb, Ta, Mo or W, the gap in r²SCAN is typically 0 to 15% below the measured edge of absorption, by our tests."], "structure": {"cell": {"a": 5.973, "c": 7.56}, "sites": [["Ba", "1a", 0, 0, 0], ["Ba", "2d", "1/3", "2/3", 0.3462], ["Ca", "1b", 0, 0, 0.5], ["Ti", "2d", "1/3", "2/3", 0.79], ["O", "2d", "1/3", "2/3", 0.0252], ["O", "6i", 0.1717, 0.8283, 0.6937]], "relaxed_in": "r²SCAN", "before_relaxation": {"source": "a calculated one from the Alexandria database", "space_group": "P-3m1", "cell": {"a": 6.046, "c": 7.651}, "sites": [["Ba", "1a", 0, 0, 0], ["Ba", "2d", "1/3", "2/3", 0.3441], ["Ca", "1b", 0, 0, 0.5], ["Ti", "2d", "1/3", "2/3", 0.7873], ["O", "2d", "1/3", "2/3", 0.0216], ["O", "6i", 0.1718, 0.8282, 0.6925]]}}, "values": {"formation_energy_eV_per_atom": -3.311, "energy_above_hull_meV_per_atom": 9, "cohesive_energy_eV_per_atom": 6.19, "band_gap_eV": 5.06, "gap_is_direct": false, "least_direct_gap_eV": 5.09, "density_g_per_cm3": 4.8, "volume_Å3_per_atom": 16.68, "magnetic_order": "none", "dimensions_of_bonding": 3, "is_polar": false, "nearest_neighbours_Å": {"Ti–O": 1.78, "Ca–O": 2.3, "Ba–O": 2.43}, "neighbours": {"Ba1": "12 O (6 at 2.92 and 6 at 3.45 Å) [distorted BaO₁₂ icosahedron]", "Ba2": "10 O (1 at 2.43, 6 at 3.00 and 3 at 3.11 Å)", "Ca": "6 O at 2.30 Å [CaO₆ octahedron, angles 84 to 96°]", "Ti": "4 O (1 at 1.78 and 3 at 1.82 Å) [TiO₄ tetrahedron, angles 105 to 114°]", "O1": "1 Ti at 1.78 Å and 4 Ba (1 at 2.43 and 3 at 3.45 Å)", "O2": "1 Ti at 1.82 Å, 1 Ca at 2.30 Å and 4 Ba (1 at 2.92, 2 at 3.00 and 1 at 3.11 Å)"}, "shortest_distances_of_other_pairs_Å": {"Ba–Ti": 3.36, "Ba–Ca": 3.64}, "lowest_mixture_of_other_formulas": [{"formula": "Ba2TiO4", "space_group": "P2_1/c", "share_of_atoms": 0.5, "formation_energy_eV_per_atom": -3.286, "structure_is_from": "the Materials Project"}, {"formula": "BaTiO3", "space_group": "R3m", "share_of_atoms": 0.357, "formation_energy_eV_per_atom": -3.408, "structure_is_from": "the Materials Project"}, {"formula": "CaO", "space_group": "Fm-3m", "share_of_atoms": 0.143, "formation_energy_eV_per_atom": -3.219, "structure_is_from": "the Materials Project"}], "energy_above_that_mixture_meV_per_atom": 9}, "notes_on_the_results": {"notes": ["Through its 12 O, Ba1 shares faces with 6 Ba and 2 Ca, edges with 6 Ba and 6 Ti, and corners with 6 Ba. Through its 10 O, Ba2 shares faces with 6 Ba, 3 Ca and 1 Ti, edges with 3 Ti, and corners with 9 Ba and 1 Ti. Through its 6 O, Ca shares faces with 8 Ba, and corners with 6 Ti. Through its 4 O, Ti shares a face with 1 Ba, edges with 6 Ba, and corners with 1 Ba and 3 Ca.", "No moments survive from a start with parallel spins.", "The band gap is indirect, from M to Γ. The least direct gap lies at Γ."]}, "run_times": {"relaxation_and_ground_state": ["The learned potential PET-MAD, first guess at the structure, which DFT may not use (14 atoms): 12 s on 4 vCPUs (Intel Xeon).", "r²SCAN single point, 2 runs (14 atoms): 12 s (36 k-points, spin-polarised) and 15 s (240 k-points) on 4 vCPUs (AMD EPYC).", "r²SCAN relaxation (14 atoms, 36 k-points, 5 steps): 12 s on 4 vCPUs (AMD EPYC).", "r²SCAN single point with band energies, 2 runs (14 atoms, 36 k-points): 9 s (bands at 13 k-points) and 13 s (bands at 38 k-points) on 4 vCPUs (AMD EPYC).", "Together these used 4.9 vCPU-minutes."]}}